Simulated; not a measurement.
{"formula": "LaCo4", "space_group": "I4/mmm", "property": "plasma frequency and Fermi velocity", "method": {"name": "r²SCAN", "program": "The DFT code and BoltzTraP2 26.3.1", "known_error": "In our tests on 28 metals, its plasma frequencies missed the measured ones by 13% in the median and were mostly too high, most of all in the magnets Fe and FeSn, at 1.7 and 2.6 times the measured."}, "notes": ["BoltzTraP2 interpolated the bands from 556 irreducible k-points. The sums over the Fermi surface are at 300 K, without spin–orbit coupling. The plasma frequency is Drude's, unscreened. All electrons are taken to have one mean free path λ, which isn't calculated. Correlations that make electrons heavier are left out.", "These are the figures of the magnetic order that is given, and can change much with that order.", "The remaining notes are on the crystal's structure and ground state.", "r²SCAN puts the magnetic metals Cr, Fe and Co too low in energy beside many of their compounds, so one that has been made can seem unstable, most of all where that element is among its competing phases.", "r²SCAN can give a metal moments that are too large, or that the real one lacks, and can choose the wrong order."], "values": {"plasma_frequency_eV": 3.59, "rms_fermi_velocity_1e5_m_per_s": 3.45, "resistivity_times_mean_free_path_1e-16_ohm_m2": 17.5, "lowest_plasma_frequency_eV": 2.71, "highest_plasma_frequency_eV": 3.96, "resistivity_times_mean_free_path_along_best_axis_1e-16_ohm_m2": 14.6, "resistivity_times_mean_free_path_along_worst_axis_1e-16_ohm_m2": 29.7, "spin_polarisation_of_current_percent": 61}, "structure": {"cell": {"a": 4.045, "c": 9.76}, "sites": [["La", "2a", 0, 0, 0], ["Co", "4d", 0, 0.5, 0.25], ["Co", "4e", 0, 0, 0.3707]], "relaxed_in": "r²SCAN", "starting_structure": "a calculated one from the Alexandria database"}, "ground_state": {"method": "r²SCAN", "program": "dft", "energy_above_hull_meV_per_atom": 87, "magnetic_order": "ferromagnetic"}, "notes_on_the_results": {"notes": ["The plasma frequency is 3.96 eV in the ab plane and 2.71 along c, with a root mean square of 3.59.", "The resistivity times λ is 14.6 × 10⁻¹⁶ Ω m² in the ab plane and 29.7 along c, with a harmonic mean of 17.5.", "The mean plasma frequency is 3.23 eV for the majority spin and 1.58 eV for the minority spin, which add in squares. In these sums the two spins have 0.16 and 0.50 states per eV and atom, with root-mean-square velocities of 6.21 and 1.75 × 10⁵ m/s. With one relaxation time, the current's spin polarisation is 61%, in favour of the majority spin."]}, "run_times": {"this_property": ["r²SCAN single point with band energies (5 atoms, 1,125 k-points, bands at 89 k-points, spin-polarised): 32 s on 4 vCPUs (Intel Xeon).", "r²SCAN single point with band energies, 4 runs (5 atoms, 1,125 k-points, spin-polarised): from 12 s (bands at 264 k-points) to 19 s (bands at 320 k-points) on 16 vCPUs (Intel Xeon), summing to 64 s.", "BoltzTraP2, band interpolation and Boltzmann transport, 3 runs (5 atoms, 11 bands): from 20 s (89 irreducible k-points) to 31 s (556 irreducible k-points) on 4 vCPUs (AMD EPYC), summing to 75 s.", "Together these used 24 vCPU-minutes."]}}